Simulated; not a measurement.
{"formula": "Sn", "space_group": "Fd-3m", "property": "the band gap in LAK, TASK, mTASK or HLE17, semilocal stand-ins for a hybrid", "method": {"name": "a meta-GGA made for gaps, starting from the crystal as relaxed in r²SCAN", "program": "VASP 6.6.1", "settings": {"functional": "LAK"}, "run_in": "LAK", "in_general": "Each meta-GGA is self-consistent on the ground state's structure and magnetic order, without spin–orbit coupling. In our tests against measured gaps, mean errors for s–p semiconductors and wide-gap insulators were: TASK +0.1 and −0.5 eV, mTASK +0.4 and +0.5, LAK −0.2 and −2.4, HLE17 −0.3 and −1.7, and r²SCAN −0.6 and −2.5. All were low for oxides with empty d shells, and TASK averaged −0.7 in oxides and fluorides. VASP gives the levels, and our own scripts find the band edges. Any check in GPAW calls Libxc through a wrapper of our own for LAK and HLE17, and makes some of its PAW files afresh."}, "values": {"band_gap_in_LAK_in_eV": 0, "excess_of_the_least_direct_gap_over_the_band_gap_in_LAK_in_eV": null}, "structure": {"origin_choice": 2, "cell": {"a": 6.566}, "sites": [["Sn", "8a", 0.125, 0.125, 0.125]], "relaxed_in": "r²SCAN", "starting_structure": "a measured one from the Crystallography Open Database"}, "notes_on_the_results": {"notes": ["Band gap in LAK, by VASP, on the structure that r²SCAN gave: none, or under 0.05 eV, as the valence and conduction bands touch or nearly do. Both edges are at Γ. The bands cross or nearly do, for instance at Γ.", "Band gap in r²SCAN itself, by our DFT code in the ground state: none, or under 0.05 eV, as the valence and conduction bands touch or nearly do. Both edges are at Γ. The bands cross or nearly do, for instance at Γ."]}, "run_times": {"this_calculation": ["VASP, LAK ground state and band-edge search (2 atoms, 7×7×7 k-mesh): 63 s on 16 vCPUs (AMD EPYC)."]}}